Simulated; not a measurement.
{"series": "Al0.67Sc0.33N with n Ga on cation sites, in a cell of 48 formula units, as a film at +1% strain", "what_changes": "the number n", "about": "These values are gathered from the members' own records, and the series may have further members that aren't given here. A pair of members is compared in the methods that have both. The methods disagree on it if two put it in opposite orders, each by more than any stated margin, and it's otherwise too close to tell if one is within that margin. Signs are counted likewise. A percentage is null where the mean size is within the margin. Agreement between methods doesn't show that they're right.", "quantities": [{"quantity": "the wurtzite phase's gap, in eV", "methods_and_checks": ["DFT, from structures that the learned potential PET-MAD proposed. Each semilocal functional has its own relaxations, and any other method is a single point on those of r²SCAN+rVV10. A film is a bulk cell, strained from its own composition's stress-free wurtzite phase. The gap counts a defect's level. The nearest checks against measurements follow. The HSE06 gap, against AlScN, AlBN, AlYN and ZnMgO films: 12% off on 13 values (mark 10%); the changes are 39% off; 7 of 8 go the right way. This missed our marks."], "members": [{"member": "n = 0 (Al32Sc16N48)", "r²SCAN+rVV10": 3.45, "r²SCAN": 3.51, "PBEsol": 2.93, "LDA": 2.84, "HSE06": 4.32}, {"member": "n = 4 (Al28Sc16Ga4N48)", "r²SCAN+rVV10": 3.46, "r²SCAN": 3.52, "PBEsol": 2.95, "LDA": 2.88, "HSE06": 4.32}, {"member": "n = 8 (Al24Sc16Ga8N48)", "r²SCAN+rVV10": 3.47, "r²SCAN": 3.52, "PBEsol": 2.99, "LDA": 2.93, "HSE06": 4.33}], "agreement": {"margin": 0.03, "all methods": {"on_each_member's_sign": {"agree": 3, "disagree": 0}, "on_each_pair's_order": {"agree": 0, "disagree": 0, "too_close_to_tell": 3}}, "r²SCAN against r²SCAN+rVV10": {"on_each_member's_sign": {"agree": 3, "disagree": 0}, "on_each_pair's_order": {"agree": 0, "disagree": 0, "too_close_to_tell": 3}, "mean_difference": 0.0567, "mean_absolute_difference_as_percent_of_the_mean_size": 1.6, "mean_absolute_difference_in_changes_between_members_as_percent_of_their_mean_size": null}, "PBEsol against r²SCAN+rVV10": {"on_each_member's_sign": {"agree": 3, "disagree": 0}, "on_each_pair's_order": {"agree": 0, "disagree": 0, "too_close_to_tell": 3}, "mean_difference": -0.503, "mean_absolute_difference_as_percent_of_the_mean_size": 14.5, "mean_absolute_difference_in_changes_between_members_as_percent_of_their_mean_size": null}, "LDA against r²SCAN+rVV10": {"on_each_member's_sign": {"agree": 3, "disagree": 0}, "on_each_pair's_order": {"agree": 0, "disagree": 0, "too_close_to_tell": 3}, "mean_difference": -0.577, "mean_absolute_difference_as_percent_of_the_mean_size": 16.7, "mean_absolute_difference_in_changes_between_members_as_percent_of_their_mean_size": null}, "HSE06 against r²SCAN+rVV10": {"on_each_member's_sign": {"agree": 3, "disagree": 0}, "on_each_pair's_order": {"agree": 0, "disagree": 0, "too_close_to_tell": 3}, "mean_difference": 0.863, "mean_absolute_difference_as_percent_of_the_mean_size": 25.0, "mean_absolute_difference_in_changes_between_members_as_percent_of_their_mean_size": null}}}, {"quantity": "the barrier to uniform reversal by the layered hexagonal structure, in meV per formula unit", "methods_and_checks": ["DFT, from structures that the learned potential PET-MAD proposed. Each semilocal functional has its own relaxations, and any other method is a single point on those of r²SCAN+rVV10. A film is a bulk cell, strained from its own composition's stress-free wurtzite phase. A barrier is its top over the starting state, so it leaves out the larger climb from any lower structure on the way. Barriers have no measured values. The nearest checks against measurements follow, for r²SCAN+rVV10. The steepest slope of a uniform reversal's energy against its polarisation, in stress-free cells, against alloy films' coercive fields: 4.0 times as large on 9 values (mark 50%). This missed our marks. In clamped AlScN it's 6 times. Films switch by nuclei and moving walls. That slope's relative changes, against those of coercive fields: the changes are 39% off; 12 of 14 go the right way. This met our marks."], "members": [{"member": "n = 0 (Al32Sc16N48)", "r²SCAN+rVV10": 166.7, "r²SCAN": 178.9, "PBEsol": 126.6, "LDA": 116.9, "HSE06": 166.0}, {"member": "n = 4 (Al28Sc16Ga4N48)", "r²SCAN+rVV10": 183.5, "r²SCAN": 195.0, "PBEsol": 147.0, "LDA": 138.9, "HSE06": 184.5}, {"member": "n = 8 (Al24Sc16Ga8N48)", "r²SCAN+rVV10": 206.1, "r²SCAN": 217.1, "PBEsol": 172.2, "LDA": 166.6, "HSE06": 208.4}], "agreement": {"margin": 2.0, "all methods": {"on_each_member's_sign": {"agree": 3, "disagree": 0}, "on_each_pair's_order": {"agree": 3, "disagree": 0}}, "r²SCAN against r²SCAN+rVV10": {"on_each_member's_sign": {"agree": 3, "disagree": 0}, "on_each_pair's_order": {"agree": 3, "disagree": 0}, "mean_difference": 11.6, "mean_absolute_difference_as_percent_of_the_mean_size": 6.2, "mean_absolute_difference_in_changes_between_members_as_percent_of_their_mean_size": 3.0}, "PBEsol against r²SCAN+rVV10": {"on_each_member's_sign": {"agree": 3, "disagree": 0}, "on_each_pair's_order": {"agree": 3, "disagree": 0}, "mean_difference": -36.8, "mean_absolute_difference_as_percent_of_the_mean_size": 19.9, "mean_absolute_difference_in_changes_between_members_as_percent_of_their_mean_size": 15.7}, "LDA against r²SCAN+rVV10": {"on_each_member's_sign": {"agree": 3, "disagree": 0}, "on_each_pair's_order": {"agree": 3, "disagree": 0}, "mean_difference": -44.6, "mean_absolute_difference_as_percent_of_the_mean_size": 24.1, "mean_absolute_difference_in_changes_between_members_as_percent_of_their_mean_size": 26.1}, "HSE06 against r²SCAN+rVV10": {"on_each_member's_sign": {"agree": 3, "disagree": 0}, "on_each_pair's_order": {"agree": 3, "disagree": 0}, "mean_difference": 0.867, "mean_absolute_difference_as_percent_of_the_mean_size": 0.7, "mean_absolute_difference_in_changes_between_members_as_percent_of_their_mean_size": 7.6}}}, {"quantity": "the barrier on the lowest free path found, in meV per formula unit", "methods_and_checks": ["DFT, from structures that the learned potential PET-MAD proposed. Each semilocal functional has its own relaxations, and any other method is a single point on those of r²SCAN+rVV10. A film is a bulk cell, strained from its own composition's stress-free wurtzite phase. A barrier is its top over the starting state, so it leaves out the larger climb from any lower structure on the way. On a free path the rows of atoms needn't reverse in step, so its barrier depends on the cell's size. The main method is r²SCAN+rVV10. The other methods have only the saddle that is highest in the main one. Barriers have no measured values. The nearest checks against measurements follow, for r²SCAN+rVV10. The steepest slope of a uniform reversal's energy against its polarisation, in stress-free cells, against alloy films' coercive fields: 4.0 times as large on 9 values (mark 50%). This missed our marks. In clamped AlScN it's 6 times. Films switch by nuclei and moving walls. That slope's relative changes, against those of coercive fields: the changes are 39% off; 12 of 14 go the right way. This met our marks."], "members": [{"member": "n = 0 (Al32Sc16N48)", "r²SCAN+rVV10": 55.3, "r²SCAN": 53.8, "PBEsol": 52.2, "LDA": 52.7, "HSE06": 52.5}, {"member": "n = 4 (Al28Sc16Ga4N48)", "r²SCAN+rVV10": 59.9, "r²SCAN": 58.3, "PBEsol": 56.3, "LDA": 56.8, "HSE06": 57.0}, {"member": "n = 8 (Al24Sc16Ga8N48)", "r²SCAN+rVV10": 69.0, "r²SCAN": 66.8, "PBEsol": 65.0, "LDA": 67.2, "HSE06": 65.3}], "agreement": {"margin": 2.0, "all methods": {"on_each_member's_sign": {"agree": 3, "disagree": 0}, "on_each_pair's_order": {"agree": 3, "disagree": 0}}, "r²SCAN against r²SCAN+rVV10": {"on_each_member's_sign": {"agree": 3, "disagree": 0}, "on_each_pair's_order": {"agree": 3, "disagree": 0}, "mean_difference": -1.77, "mean_absolute_difference_as_percent_of_the_mean_size": 2.9, "mean_absolute_difference_in_changes_between_members_as_percent_of_their_mean_size": 5.1}, "PBEsol against r²SCAN+rVV10": {"on_each_member's_sign": {"agree": 3, "disagree": 0}, "on_each_pair's_order": {"agree": 3, "disagree": 0}, "mean_difference": -3.57, "mean_absolute_difference_as_percent_of_the_mean_size": 5.8, "mean_absolute_difference_in_changes_between_members_as_percent_of_their_mean_size": 6.6}, "LDA against r²SCAN+rVV10": {"on_each_member's_sign": {"agree": 3, "disagree": 0}, "on_each_pair's_order": {"agree": 3, "disagree": 0}, "mean_difference": -2.5, "mean_absolute_difference_as_percent_of_the_mean_size": 4.1, "mean_absolute_difference_in_changes_between_members_as_percent_of_their_mean_size": 9.5}, "HSE06 against r²SCAN+rVV10": {"on_each_member's_sign": {"agree": 3, "disagree": 0}, "on_each_pair's_order": {"agree": 3, "disagree": 0}, "mean_difference": -3.13, "mean_absolute_difference_as_percent_of_the_mean_size": 5.1, "mean_absolute_difference_in_changes_between_members_as_percent_of_their_mean_size": 6.6}}}, {"quantity": "the polarisation that reverses by the layered hexagonal structure, in μC/cm²", "methods_and_checks": ["DFT, from structures that the learned potential PET-MAD proposed. Each semilocal functional has its own relaxations, and any other method is a single point on those of r²SCAN+rVV10. A film is a bulk cell, strained from its own composition's stress-free wurtzite phase. The nearest checks against measurements follow, for r²SCAN+rVV10. The polarisation, against the remanent one of AlScN, AlBN, AlYN, AlGdN, GaScN and ZnMgO films: 7% off on 15 values (mark 10%); the changes are 37% off; 6 of 6 go the right way. This met our marks."], "members": [{"member": "n = 0 (Al32Sc16N48)", "r²SCAN+rVV10": 103.2, "r²SCAN": 104.4, "PBEsol": 100.3, "LDA": 99.8}, {"member": "n = 4 (Al28Sc16Ga4N48)", "r²SCAN+rVV10": 104.4, "r²SCAN": 105.5, "PBEsol": 102.4, "LDA": 102.1}, {"member": "n = 8 (Al24Sc16Ga8N48)", "r²SCAN+rVV10": 106.0, "r²SCAN": 106.9, "PBEsol": 104.7, "LDA": 104.8}], "agreement": {"margin": 0.3, "all methods": {"on_each_member's_sign": {"agree": 3, "disagree": 0}, "on_each_pair's_order": {"agree": 3, "disagree": 0}}, "r²SCAN against r²SCAN+rVV10": {"on_each_member's_sign": {"agree": 3, "disagree": 0}, "on_each_pair's_order": {"agree": 3, "disagree": 0}, "mean_difference": 1.07, "mean_absolute_difference_as_percent_of_the_mean_size": 1.0, "mean_absolute_difference_in_changes_between_members_as_percent_of_their_mean_size": 10.7}, "PBEsol against r²SCAN+rVV10": {"on_each_member's_sign": {"agree": 3, "disagree": 0}, "on_each_pair's_order": {"agree": 3, "disagree": 0}, "mean_difference": -2.07, "mean_absolute_difference_as_percent_of_the_mean_size": 2.0, "mean_absolute_difference_in_changes_between_members_as_percent_of_their_mean_size": 57.1}, "LDA against r²SCAN+rVV10": {"on_each_member's_sign": {"agree": 3, "disagree": 0}, "on_each_pair's_order": {"agree": 3, "disagree": 0}, "mean_difference": -2.3, "mean_absolute_difference_as_percent_of_the_mean_size": 2.2, "mean_absolute_difference_in_changes_between_members_as_percent_of_their_mean_size": 78.6}}}]}